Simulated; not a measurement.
{"formula": "CsMgH3", "space_group": "R-3m", "property": "Seebeck coefficient against doping and temperature", "of": {"carriers": "electrons"}, "method": {"name": "Boltzmann equation at a constant relaxation time, on r²SCAN's bands with spin–orbit coupling", "program": "The DFT code and BoltzTraP2 26.3.1", "known_error": "In our only tests with gaps over 1 eV in r²SCAN, on three oxides and TiCoSb, whose gaps reach 2.2 eV, it fell short of all 14 measured coefficients, typically by a third."}, "notes": ["BoltzTraP2 interpolated the bands from 118 k-points that symmetry leaves distinct, and misses further points near the edges by about 1 meV.", "Each mass is that of one parabolic band with as many electrons and the same conductivity or Seebeck coefficient.", "The values without an axis are for grains of all orientations side by side.", "While one sign of carrier conducts, the coefficient depends on how the relaxation time changes with energy, and not on its length. The second set of values has scattering in proportion to the density of states, which in doped crystals missed measurements by more, nearly always falling short, and sometimes had the wrong sign.", "The highest power factor is sought among the dopings of 10¹⁷ to 10²¹ per cm³ that give the coefficient the carriers' own sign, and leave the Fermi level within 0.5 eV of the gap.", "Doping only moves the Fermi level in the static crystal's bands, which is crude at 10²¹ per cm³. Phonon drag and polarons are left out, and whether the crystal can be so doped or so heated isn't calculated.", "The remaining notes are on the crystal's structure and ground state.", "The measured crystal that matches it was made under high pressure, and may be only metastable at normal pressure.", "The gap in r²SCAN is typically 20 to 30% too narrow, by our tests."], "caution": "Some of these results are doubtful; see the notes after them.", "values": {"net_doping_per_cm3": [1e+18, 1e+19, 1e+20, 1e+21], "seebeck_coefficient_microvolt_per_K": {"300 K": [-375, -188, -56, null], "600 K": [-465, -271, -104, null], "900 K": [-519, -322, -143, null]}, "seebeck_coefficient_with_scattering_by_density_of_states_microvolt_per_K": {"300 K": [-326, -146, -34, null], "600 K": [-416, -224, -69, null], "900 K": [-467, -272, -99, null]}, "seebeck_coefficient_by_axis_microvolt_per_K": {"a": {"300 K": [-376, -188, -56, null], "600 K": [-466, -271, -105, null], "900 K": [-519, -323, -143, null]}, "c": {"300 K": [-375, -187, -56, null], "600 K": [-465, -271, -104, null], "900 K": [-518, -322, -143, null]}}, "conductivity_over_relaxation_time_1e18_per_ohm_m_s": {"300 K": [0.069, 0.69, 6.5, null], "600 K": [0.067, 0.67, 6.4, null], "900 K": [0.065, 0.65, 6.2, null]}, "conductivity_over_relaxation_time_by_axis_1e18_per_ohm_m_s": {"a": {"300 K": [0.071, 0.7, 6.6, null], "600 K": [0.069, 0.68, 6.5, null], "900 K": [0.066, 0.66, 6.3, null]}, "c": {"300 K": [0.067, 0.66, 6.2, null], "600 K": [0.064, 0.64, 6.1, null], "900 K": [0.062, 0.62, 5.9, null]}}, "fermi_level_above_the_conduction_band_bottom_eV": {"300 K": [-0.05, 0.02, 0.19, null], "600 K": [-0.15, -0.02, 0.17, null], "900 K": [-0.27, -0.09, 0.15, null]}, "conductivity_mass_in_electron_masses": {"300 K": [0.41, 0.41, 0.43, null], "600 K": [0.42, 0.42, 0.44, null], "900 K": [0.43, 0.44, 0.46, null]}, "seebeck_mass_in_electron_masses": {"300 K": [0.4, 0.4, 0.41, null], "600 K": [0.4, 0.4, 0.41, null], "900 K": [0.41, 0.41, 0.41, null]}, "highest_power_factor_over_relaxation_time_1e10_W_per_m_K2_s": {"300 K": 2.6, "600 K": 7.2, "900 K": 13}, "doping_at_that_power_factor_per_cm3": {"300 K": 2e+19, "600 K": 6e+19, "900 K": 1e+20}, "seebeck_coefficient_at_that_power_factor_microvolt_per_K": {"300 K": -131, "600 K": -135, "900 K": -138}, "gap_of_these_bands_eV": 3.28}, "structure": {"cell": {"a": 6.232, "c": 22.249}, "sites": [["Cs", "3a", 0, 0, 0], ["Cs", "6c", 0, 0, 0.2132], ["Mg", "3b", 0, 0, 0.5], ["Mg", "6c", 0, 0, 0.3791], ["H", "9e", 0.5, 0, 0], ["H", "18h", 0.1362, 0.8638, 0.5591]], "relaxed_in": "r²SCAN", "starting_structure": "a measured one, of the deuterated compound, from the Crystallography Open Database"}, "ground_state": {"method": "r²SCAN", "program": "dft", "energy_above_hull_meV_per_atom": 0, "magnetic_order": "none"}, "notes_on_the_results": {"notes": ["The bands have a gap of 3.28 eV, against a gap of 3.28 eV without spin–orbit coupling.", "Within 0.3 eV of their bottom, the conduction bands have minima at the zone-boundary point k = (0, 0, 1.5) (one valley). Here k is in the reciprocal axes of the conventional cell. Valleys with a barrier of under 15 meV between them count as one.", "A null Seebeck coefficient at one doping is where the Fermi level would lie over 0.5 eV beyond the gap, which wasn't calculated."]}, "run_times": {"this_property": ["r²SCAN+SOC single point with band energies, 3 runs (15 atoms, 49 k-points): from 6 s (bands at 16 k-points) to 18 s (bands at 114 k-points) on 16 vCPUs (AMD EPYC), summing to 36 s.", "BoltzTraP2, band interpolation and Boltzmann transport (15 atoms, 5 bands, 118 irreducible k-points): 4 s on 4 vCPUs (Intel Xeon).", "BoltzTraP2, band interpolation and search for valleys (15 atoms, 5 bands, 118 irreducible k-points): 2 s on 4 vCPUs (Intel Xeon).", "Together these used 10 vCPU-minutes."]}}